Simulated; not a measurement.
{"formula": "YZr9O20", "space_group": "P1", "property": "relaxed structure and formation energy", "method": {"name": "r²SCAN", "program": "dft", "known_error": "On oxides and halides in our tests, it missed measured formation enthalpies by 0.07 eV per atom and volumes by 1% on average. Its competing phases and elements may have used one too. Put on one zero, their energies agreed within 0.13 meV per atom in nine of ten, but about one magnetic run in fifty ended in another state."}, "notes": ["A learned potential took the relaxation's first steps, and DFT finished it. No distortion of lower symmetry was looked for, except any that an order of spins or orbitals brings, so the crystal may be unstable against one.", "The hull is built from a list of measured and predicted phases of these elements, in the same method. Most of those were relaxed by a learned potential and then loosely by DFT, which in a few left the potential's cell as it was.", "In our tests the cohesive energies of 22 transition metals missed by 0.4 eV per atom on average, and a compound carries its elements' errors in proportion.", "A label such as Zr1 counts that element's sites, in the structure's order.", "The formation energy is relative to hcp Y (ferromagnetic in r²SCAN, unlike the real metal; the moments lower that metal by about 40 meV per Y atom), ω-Zr (lower in r²SCAN than its usual form) and O₂ molecules.", "Our list of phases has no other structure of this formula, so none was compared.", "Where the moments lie on non-metals, the gap in r²SCAN can be far narrower than a hybrid functional's.", "r²SCAN can choose the wrong magnetic order, or give one to a crystal that really has none."], "caution": "Some of these results are doubtful; see the notes after them.", "structure": {"cell": {"a": 6.464, "b": 7.267, "c": 8.12, "alpha": 76.77, "beta": 74.65, "gamma": 72.62}, "sites": [["Y", "1a", -0.0026, 0.0008, -0.0001], ["Zr", "1a", 0.1858, 0.3116, 0.6185], ["Zr", "1a", 0.2112, 0.7898, 0.6089], ["Zr", "1a", 0.3905, 0.6051, 0.2002], ["Zr", "1a", 0.4045, 0.0936, 0.1816], ["Zr", "1a", 0.601, 0.3941, 0.7995], ["Zr", "1a", 0.6006, 0.9007, 0.7898], ["Zr", "1a", 0.7851, 0.7031, 0.4004], ["Zr", "1a", 0.8134, 0.1934, 0.3972], ["Zr", "1a", 0.9775, 0.5065, 1.0006], ["O", "1a", 0.0204, 0.6669, 0.1707], ["O", "1a", 0.0776, 0.2283, 0.1443], ["O", "1a", 0.1198, 0.0687, 0.4626], ["O", "1a", 0.2014, 0.6027, 0.4557], ["O", "1a", 0.2366, 0.4705, 0.7799], ["O", "1a", 0.284, 0.0172, 0.7378], ["O", "1a", 0.3276, 0.8816, 0.0677], ["O", "1a", 0.411, 0.4016, 0.0518], ["O", "1a", 0.36, 0.2516, 0.3768], ["O", "1a", 0.4822, 0.8139, 0.3391], ["O", "1a", 0.5268, 0.679, 0.6587], ["O", "1a", 0.5765, 0.228, 0.6266], ["O", "1a", 0.623, 0.0831, 0.9413], ["O", "1a", 0.6684, 0.6289, 0.9438], ["O", "1a", 0.6975, 0.4669, 0.2626], ["O", "1a", 0.7512, 0.0328, 0.2465], ["O", "1a", 0.8262, 0.8791, 0.553], ["O", "1a", 0.8826, 0.4208, 0.5333], ["O", "1a", 0.9184, 0.3029, 0.8509], ["O", "1a", 0.9801, 0.8017, 0.8341]], "relaxed_in": "r²SCAN", "before_relaxation": {"source": "a calculated one from the Materials Project", "space_group": "P1", "cell": {"a": 6.409, "b": 7.387, "c": 8.176, "alpha": 77.13, "beta": 75.3, "gamma": 72.53}, "sites": [["Y", "1a", 0, 0, 0], ["Zr", "1a", 0.1982, 0.3011, 0.6008], ["Zr", "1a", 0.2001, 0.7996, 0.6009], ["Zr", "1a", 0.3955, 0.5988, 0.2014], ["Zr", "1a", 0.4005, 0.0975, 0.2006], ["Zr", "1a", 0.6002, 0.3985, 0.8003], ["Zr", "1a", 0.6006, 0.8981, 0.8023], ["Zr", "1a", 0.7968, 0.7009, 0.4004], ["Zr", "1a", 0.7992, 0.2004, 0.3986], ["Zr", "1a", 0.9999, 0.4995, 0.997], ["O", "1a", 0.0282, 0.6777, 0.1624], ["O", "1a", 0.0707, 0.219, 0.1474], ["O", "1a", 0.1247, 0.0822, 0.4582], ["O", "1a", 0.1701, 0.6152, 0.4464], ["O", "1a", 0.237, 0.4801, 0.7579], ["O", "1a", 0.2772, 0.0135, 0.7367], ["O", "1a", 0.3451, 0.8816, 0.0612], ["O", "1a", 0.3726, 0.4152, 0.0418], ["O", "1a", 0.4189, 0.2888, 0.3575], ["O", "1a", 0.4684, 0.8121, 0.3477], ["O", "1a", 0.5294, 0.6839, 0.6585], ["O", "1a", 0.5749, 0.2146, 0.6398], ["O", "1a", 0.6216, 0.0922, 0.9532], ["O", "1a", 0.6675, 0.6127, 0.9453], ["O", "1a", 0.7222, 0.4852, 0.257], ["O", "1a", 0.7549, 0.0149, 0.2539], ["O", "1a", 0.8266, 0.8842, 0.5575], ["O", "1a", 0.8736, 0.4145, 0.5371], ["O", "1a", 0.929, 0.3014, 0.8483], ["O", "1a", 0.9678, 0.8015, 0.8374]]}}, "values": {"formation_energy_eV_per_atom": -3.63, "energy_above_hull_meV_per_atom": 70, "cohesive_energy_eV_per_atom": 7.37, "band_gap_eV": 1.01, "density_g_per_cm3": 5.9, "volume_Å3_per_atom": 11.55, "magnetic_order": "ferromagnetic", "kind_of_order_is_decided_in_this_method": false, "net_moment_μB_per_formula_unit": 1.0, "dimensions_of_bonding": 3, "is_polar": true, "nearest_neighbours_Å": {"Zr–O": 2.03, "Y–O": 2.21}, "neighbours": {"Y": "8 O at 2.21 to 2.49 Å [distorted YO₈ cube]", "Zr1, Zr4 and Zr5": "8 O at 2.06 to 2.58 Å", "Zr2": "8 O (4 at 2.03 to 2.10 and 4 at 2.36 to 2.51 Å) [distorted ZrO₈ cube]", "Zr3": "8 O (4 at 2.03 to 2.11, 3 at 2.37 and 1 at 2.68 Å)", "Zr6": "8 O at 2.06 to 2.47 Å [distorted ZrO₈ cube]", "Zr7": "8 O at 2.03 to 2.70 Å [distorted ZrO₈ cube]", "Zr8 and Zr9": "7 O at 2.05 to 2.42 Å [more O from 2.79 Å]", "O1, O2, O6 and O19": "3 Zr at 2.08 to 2.37 Å and 1 Y at 2.23 to 2.49 Å", "O3": "4 Zr (2 at 2.07 to 2.10 and 2 at 2.53 to 2.58 Å, the nearest two 125° apart)", "O4": "4 Zr (3 at 2.07 to 2.24 and 1 at 2.70 Å)", "O5 and O10": "4 Zr at 2.03 to 2.42 Å", "O7": "3 Zr (1 at 2.03, 1 at 2.20 and 1 at 2.47 Å) and 1 Y at 2.22 Å", "O8": "3 Zr (1 at 2.07, 1 at 2.09 and 1 at 2.25 Å)", "O9": "3 Zr (1 at 2.06, 1 at 2.08 and 1 at 2.68 Å, the nearest two 146° apart)", "O11": "4 Zr at 2.07 to 2.34 Å", "O12, O14 and O18": "4 Zr (2 at 2.06 to 2.12 and 2 at 2.37 to 2.47 Å, the nearest two 120 to 123° apart)", "O13": "3 Zr (1 at 2.06, 1 at 2.09 and 1 at 2.27 Å) and 1 Y at 2.46 Å", "O15": "4 Zr (2 at 2.06 to 2.08 and 2 at 2.42 to 2.51 Å, the nearest two 131° apart)", "O16": "3 Zr (1 at 2.05, 1 at 2.33 and 1 at 2.41 Å) and 1 Y at 2.21 Å", "O17": "4 Zr at 2.08 to 2.51 Å", "O20": "3 Zr (1 at 2.03, 1 at 2.26 and 1 at 2.44 Å) and 1 Y at 2.23 Å"}, "shortest_distances_of_other_pairs_Å": {"Zr–Zr": 3.48, "Y–Zr": 3.55}, "lowest_mixture_of_other_formulas": [{"formula": "ZrO2", "space_group": "P2_1/c", "share_of_atoms": 0.7, "formation_energy_eV_per_atom": -3.742, "structure_is_from": "the Materials Project"}, {"formula": "Y2Zr4O11", "space_group": "Cm", "share_of_atoms": 0.283, "formation_energy_eV_per_atom": -3.811, "structure_is_from": "our own calculations"}, {"formula": "O2", "space_group": "C2/m", "share_of_atoms": 0.017, "formation_energy_eV_per_atom": -0.028, "structure_is_from": "the Materials Project"}], "energy_above_that_mixture_meV_per_atom": 70}, "notes_on_the_results": {"notes": ["The lowest orders that were compared lie within 1 meV per magnetic atom of each other, so in this method the crystal would order only below about 10 K, if at all, unless other pairs of spins couple more strongly.", "The crystal's relaxation moved far from the starting structure.", "Through its 8 O, Y shares edges with 12 Zr. Through its 7 to 8 O, each Zr shares edges with 1 to 2 Y and 7 to 11 Zr, and corners with 0 to 3 Zr.", "The magnetic order is undecided, since the lowest states are too close to rank with confidence.", "Whether the band gap is direct is left open, since the calculated cell is nearly 5 copies of a smaller one, whose bands it folds together."]}, "run_times": {"relaxation_and_ground_state": ["The learned potential PET-MAD, first guess at the structure, which DFT may not use (30 atoms): 13 s on 4 vCPUs (Intel Xeon).", "r²SCAN single point, 16 runs (spin-polarised): from 8 s (30 atoms, 24 k-points, light settings) to 2.3 min (60 atoms, 60 k-points) on 16 vCPUs (AMD EPYC), summing to 7.2 min.", "r²SCAN single point (30 atoms, 18 k-points, light settings): 13 s on 4 vCPUs (Intel Xeon).", "r²SCAN relaxation (30 atoms, 120 k-points, spin-polarised, 18 steps): 4.3 min on 16 vCPUs (AMD EPYC).", "r²SCAN single point, 8 runs (spin-polarised, light settings): from 12 s (30 atoms, 18 k-points) to 66 s (60 atoms, 12 k-points) on 16 vCPUs (AMD EPYC), summing to 4.9 min.", "r²SCAN single point with band energies, 3 runs (30 atoms, 120 k-points, spin-polarised): from 75 s (bands at 45 k-points) to 2.3 min (bands at 133 k-points) on 16 vCPUs (AMD EPYC), summing to 5.2 min.", "Together these used 5.8 vCPU-hours."]}}